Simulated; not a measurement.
{"formula": "MgCr2O4", "space_group": "Cmcm", "property": "the elastic constants, and the bulk, shear and Young's moduli", "method": {"name": "small strains, starting from the crystal as relaxed in PBE", "program": "our DFT code", "run_in": "PBE", "as_run": ["Our DFT code strained the relaxed crystal, in PBE."], "in_general": "The cell is strained slightly along each independent direction, its atoms are relaxed, and the elastic constants are read from the stresses, in the ground state's own method and magnetic order. The moduli are Hill's means for a dense polycrystal at 0 K. They say how a perfect crystal gives at first, and nothing of when it yields or breaks. Our DFT code, VASP or ABINIT gives the forces and stresses, and our own scripts fit the constants to them. Outside our DFT code they also relax the atoms, and they correct VASP's stress for its cutoff."}, "notes": ["Our DFT code strained the relaxed crystal, in PBE."], "structure": {"cell": {"a": 2.832, "b": 9.605, "c": 9.771}, "sites": [["Mg", "4c", 0, 0.112, 0.25], ["Cr", "8f", 0, 0.3666, 0.0722], ["O", "4a", 0, 0, 0], ["O", "4c", 0, 0.4605, 0.25], ["O", "8f", 0, 0.2724, 0.6142]], "relaxed_in": "PBE", "starting_structure": "a calculated one from the Materials Project"}, "values": {"bulk_modulus_in_GPa": 183, "shear_modulus_in_GPa": 93, "Young's_modulus_in_GPa": 238}, "notes_on_the_results": {"notes": ["Elastic constants in GPa (atoms relaxed under strains of about 1%, x along a and y in the plane of a and b, averaged over magnetic domains): C₁₁ = 333, C₁₂ = 107, C₁₃ = 69.2, C₂₂ = 348, C₂₃ = 134, C₃₃ = 350, C₄₄ = 115, C₅₅ = 42.3, C₆₆ = 105.", "A polycrystal, by Hill's mean: bulk modulus 183 GPa, shear modulus 92.6 GPa, Young's modulus 238 GPa, Poisson's ratio 0.28."]}, "run_times": {"this_calculation": ["Our DFT code, PBE relaxation in a fixed cell for the elastic constants, 9 runs (28 atoms, 90 k-points, spin-polarised): from 12 s (2 steps) to 22 s (5 steps) on 16 vCPUs (AMD EPYC), summing to 2.6 min."]}}